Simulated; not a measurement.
{"material": "amorphous SiO₂/largely crystalline HfO₂ with an oxide layer of 50% Cs and 50% Hg", "family": "dipole layers between amorphous silica and largely crystalline hafnia", "design": {"dopant": "Hg", "codopant": "Cs", "share": 50}, "added_cations_1e14_per_cm2": {"Cs": 3.63, "Hg": 3.63}, "method": "Learned potentials made this structure. NEP89 quenched the two films, and PET-MAD relaxed them, and then, with every mass set to 25 u, melted the middle of the stack at 5000 K, held it at 3200 K for 4.5 ps, cooled it to 1400 K in 9 ps and then to 100 K, and relaxed it. r²SCAN at 500 eV (PAW, Γ point, dipole correction) then relaxed it for up to 12 steps, towards 0.12 eV/Å. Atoms tagged 0 stayed where the potentials put them, and those tagged 2 moved as one body. The undoped stacks' and crystalline oxides' values were calculated beforehand in the DFT code, with the same PAW files. A threshold shift is the vacuum step of a blank, which is the same stack with a layer of HfO₂, less this stack's.", "check_against_measurements": "This method missed its check: for six elements, differences between mean shifts were 0.32 V off, where 0.25 was allowed and predicting no change gives 0.44. That supports a large change's direction, and not its size. The other quantities are unchecked. No measured shift was compared for Cs. No measured shift was compared for Hg.", "limits": "There is no silicon channel, gate metal or fixed charge, and the layer was put at the interface by hand. The potentials have no explicit long-range electrostatics. PET-MAD's energies favour large dipoles more than r²SCAN's do, so it probably exaggerates differences between layers. The slab's free faces can set its gap. The melt's height is fixed by an assumed volume for each oxide, which the added thickness mostly repeats.", "note": "This is one small glass. Its step scatters from glass to glass by 0.6 to 1.2 V, depending on the layer, so only the mean of many is a prediction. A state's shares are as the DFT code divides it among the atoms, and another division would give other shares.", "zero_of_the_shifts": "The blank only adds HfO₂ to HfO₂, which should shift nothing, yet its vacuum step lies 0.26 ± 0.05 V from that of the stack with no layer, for an unknown cause. So the zero of these shifts is unsure by about that much, and those from the blank were mostly more negative than the measured ones.", "threshold_shift_of_all_cells_V": {"mean": -1.656, "standard_error": 0.107, "cells": 99, "mean_from_the_stack_with_no_layer": -1.392}, "r2SCAN": {"vacuum_step_hafnia_less_silica_eV": -0.686, "slab_gap_eV": 0.713, "highest_filled_state_shares": {"O": 0.94, "Si": 0.05, "Hf": 0.0, "Hg": 0.0, "Cs": 0.01}, "lowest_empty_state_shares": {"O": 0.53, "Si": 0.01, "Hf": 0.03, "Hg": 0.42, "Cs": 0.0}, "threshold_shift_V": -0.709, "largest_force_left_eV_per_angstrom": 0.82, "dopants": {"Cs": {"effective_coordination_number": 6.85, "oxygen_bond_angstrom": 3.189, "share_of_its_oxygens_on_Si": 0.71, "share_of_its_oxygens_on_Hf": 0.33}, "Hg": {"effective_coordination_number": 2.29, "oxygen_bond_angstrom": 2.09, "share_of_its_oxygens_on_Si": 0.67, "share_of_its_oxygens_on_Hf": 0.33}}, "Si_O_Si_bridges": 43, "oxygens_on_one_Si": 10, "O_O_bonds": 0}, "structure_from_the_learned_potentials": {"cell_angstrom": [10.5, 10.5, 30.0], "elements": "O O Si O Si O O O O O Si Si O O O O O O O Si O O Si O O O O O Si O O O O Si O Si O Si O O Si O O O Si O O O Si O Si Si Si Si Si O O O O O O O O O Si Si Si Si O Si O Si O O O Hf O O O O O O O Hf Hf O O O O O Hf Hf O O O O O O Hf Hf O O Hf O Hf O O Hf Hf O Hf Hf O O Hf O Hf O O Hf O O O O O O Hf O Hf O O Hf O O O Hf O Hf Hf O O Hf Hf O Hg Cs Hg Cs O Hg Cs O Cs O O O O Hg", "tags": "11101100100001111100010011001010101110101001101101000000001100000111111121221212111222211121221111211111122112211222122221212222112211121122211211111111111111", "positions_angstrom": [[2.437, 1.697, 12.923], [10.222, 3.789, 9.226], [2.405, 0.35, 9.6], [2.556, 7.418, 8.879], [3.634, 1.857, 14.04], [7.579, 1.295, 13.234], [2.048, 0.667, 8.052], [3.734, 3.728, 6.119], [1.415, 9.629, 9.994], [0.396, 8.59, 7.835], [4.088, 7.032, 8.529], [5.14, 9.681, 7.0], [4.251, 5.845, 7.442], [3.321, 3.074, 15.07], [3.779, 8.516, 11.878], [8.932, 2.303, 10.909], [0.28, 7.405, 10.302], [0.99, 6.09, 12.658], [7.866, 5.01, 7.73], [4.957, 4.532, 6.803], [5.914, 10.472, 8.202], [8.131, 0.051, 9.638], [1.022, 4.642, 8.692], [4.654, 8.32, 7.739], [6.411, 1.678, 10.852], [6.11, 8.968, 10.276], [7.579, 8.41, 8.03], [7.849, 2.363, 8.469], [4.07, 9.771, 15.692], [9.134, 9.117, 5.958], [5.483, 10.228, 16.25], [1.551, 3.405, 7.781], [6.992, 4.287, 10.092], [1.189, 8.236, 9.183], [4.417, 8.639, 14.528], [0.517, 6.019, 11.131], [4.196, 6.398, 13.177], [7.139, 3.821, 8.549], [7.694, 5.593, 20.971], [9.204, 5.132, 5.587], [0.837, 6.818, 14.156], [6.347, 9.361, 5.924], [3.873, 10.435, 6.327], [1.574, 5.256, 10.081], [4.784, 9.53, 11.098], [7.524, 7.031, 5.843], [3.241, 3.836, 11.658], [2.117, 1.742, 10.322], [2.306, 0.413, 6.469], [3.89, 10.36, 10.017], [7.704, 5.474, 6.181], [7.001, 9.549, 9.025], [0.225, 5.644, 5.974], [2.143, 3.384, 6.239], [7.676, 8.526, 6.405], [5.615, 3.677, 8.02], [6.231, 4.824, 5.775], [2.024, 1.841, 5.735], [4.857, 6.57, 9.832], [2.994, 9.3, 16.77], [0.423, 7.21, 5.518], [0.58, 5.734, 7.568], [1.295, 9.807, 5.803], [1.266, 4.502, 5.41], [0.193, 8.676, 6.243], [3.583, 7.878, 13.381], [9.919, 3.56, 10.783], [7.781, 1.63, 9.967], [9.623, 5.124, 11.253], [6.218, 1.256, 12.487], [5.418, 10.342, 12.324], [2.172, 2.658, 11.654], [9.393, 6.85, 22.756], [4.414, 3.107, 19.924], [7.643, 9.603, 24.529], [5.896, 8.314, 24.149], [4.426, 0.363, 20.968], [2.397, 4.33, 22.566], [0.638, 9.746, 20.429], [4.147, 1.92, 24.588], [9.501, 3.7, 16.886], [5.054, 2.159, 13.264], [7.041, 6.577, 14.931], [9.399, 3.072, 24.154], [0.644, 0.486, 23.055], [5.901, 4.322, 22.569], [0.649, 1.92, 24.583], [6.109, 7.264, 19.879], [1.14, 2.974, 20.764], [9.384, 2.422, 19.513], [9.394, 8.315, 24.148], [9.177, 9.868, 20.205], [4.14, 9.604, 24.524], [7.644, 7.163, 24.576], [8.889, 10.312, 18.381], [9.274, 7.9, 19.97], [4.069, 5.53, 20.923], [3.424, 0.52, 14.875], [7.645, 5.731, 23.049], [8.084, 3.266, 18.302], [9.425, 5.063, 19.058], [9.238, 6.607, 17.161], [7.139, 10.134, 17.323], [8.239, 9.662, 15.694], [2.662, 4.135, 20.269], [4.142, 7.165, 24.575], [4.145, 4.36, 24.521], [1.21, 7.766, 20.147], [0.268, 5.258, 17.358], [0.64, 9.606, 24.52], [4.143, 5.733, 23.049], [4.995, 8.852, 20.431], [5.821, 9.982, 19.044], [7.649, 1.918, 24.59], [4.145, 0.486, 23.061], [0.646, 4.361, 24.517], [5.921, 4.798, 20.335], [5.899, 9.573, 22.571], [2.396, 6.853, 22.751], [5.899, 3.068, 24.156], [2.398, 1.6, 22.767], [7.017, 3.092, 20.268], [5.894, 6.847, 22.759], [7.534, 0.424, 20.958], [2.392, 9.576, 22.566], [9.397, 4.325, 22.566], [2.398, 3.072, 24.152], [5.898, 1.597, 22.774], [5.899, 1.417, 19.98], [6.806, 4.958, 18.442], [9.396, 1.601, 22.77], [7.646, 0.484, 23.062], [0.827, 5.783, 20.926], [3.17, 8.196, 20.042], [6.828, 1.7, 18.02], [2.394, 8.317, 24.145], [1.118, 7.116, 18.328], [9.959, 3.94, 20.609], [0.644, 5.735, 23.044], [7.649, 4.359, 24.524], [9.389, 9.576, 22.569], [7.952, 6.72, 18.981], [8.41, 7.716, 15.736], [0.645, 7.165, 24.571], [3.674, 4.812, 14.216], [8.313, 3.812, 14.262], [3.159, 7.165, 17.452], [7.136, 6.762, 11.891], [1.03, 5.808, 15.422], [5.38, 6.605, 16.259], [10.091, 10.47, 13.229], [1.794, 4.454, 18.487], [1.378, 1.12, 17.934], [9.893, 7.526, 14.286], [7.234, 8.057, 17.54], [0.631, 3.174, 11.8], [2.04, 7.918, 13.941], [4.909, 4.396, 10.595]]}, "structure_after_r2SCAN": {"cell_angstrom": [10.5, 10.5, 30.0], "elements": "O O Si O Si O O O O O Si Si O O O O O O O Si O O Si O O O O O Si O O O O Si O Si O Si O O Si O O O Si O O O Si O Si Si Si Si Si O O O O O O O O O Si Si Si Si O Si O Si O O O Hf O O O O O O O Hf Hf O O O O O Hf Hf O O O O O O Hf Hf O O Hf O Hf O O Hf Hf O Hf Hf O O Hf O Hf O O Hf O O O O O O Hf O Hf O O Hf O O O Hf O Hf Hf O O Hf Hf O Hg Cs Hg Cs O Hg Cs O Cs O O O O Hg", "tags": "11101100100001111100010011001010101110101001101101000000001100000111111121221212111222211121221111211111122112211222122221212222112211121122211211111111111111", "positions_angstrom": [[2.674, 1.555, 13.03], [10.249, 3.829, 9.31], [2.449, 0.282, 9.573], [2.556, 7.418, 8.879], [3.916, 1.703, 14.104], [7.685, 0.961, 13.059], [2.048, 0.667, 8.052], [3.734, 3.728, 6.119], [1.368, 9.638, 10.003], [0.396, 8.59, 7.835], [4.088, 7.032, 8.529], [5.14, 9.681, 7.0], [4.251, 5.845, 7.442], [3.585, 2.893, 15.166], [4.074, 8.272, 11.833], [8.988, 2.325, 10.921], [0.34, 7.328, 10.293], [1.578, 6.195, 12.478], [7.866, 5.01, 7.73], [4.957, 4.532, 6.803], [5.914, 10.472, 8.202], [8.15, 0.058, 9.626], [1.022, 4.642, 8.692], [4.654, 8.32, 7.739], [6.454, 1.712, 10.813], [6.216, 8.937, 10.298], [7.579, 8.41, 8.03], [7.849, 2.363, 8.469], [4.952, 9.663, 15.486], [9.134, 9.117, 5.958], [6.294, 10.337, 15.96], [1.551, 3.405, 7.781], [7.027, 4.305, 10.088], [1.189, 8.236, 9.183], [5.184, 8.561, 14.295], [0.789, 5.989, 11.114], [4.7, 6.216, 13.275], [7.139, 3.821, 8.549], [8.723, 5.809, 20.649], [9.204, 5.132, 5.587], [1.445, 6.854, 13.974], [6.347, 9.361, 5.924], [3.873, 10.435, 6.327], [1.744, 5.189, 10.026], [4.833, 9.43, 11.018], [7.524, 7.031, 5.843], [3.357, 3.762, 11.804], [2.396, 1.653, 10.392], [2.306, 0.413, 6.469], [3.876, 10.082, 9.885], [7.704, 5.474, 6.181], [7.001, 9.549, 9.025], [0.225, 5.644, 5.974], [2.143, 3.384, 6.239], [7.676, 8.526, 6.405], [5.615, 3.677, 8.02], [6.231, 4.824, 5.775], [2.024, 1.841, 5.735], [4.899, 6.581, 9.812], [4.168, 8.926, 16.741], [0.423, 7.21, 5.518], [0.58, 5.734, 7.568], [1.295, 9.807, 5.803], [1.266, 4.502, 5.41], [0.193, 8.676, 6.243], [4.149, 7.735, 13.358], [10.085, 3.5, 10.871], [7.84, 1.645, 9.959], [9.962, 5.055, 11.468], [6.293, 1.183, 12.395], [5.235, 10.451, 12.187], [2.364, 2.523, 11.755], [10.431, 7.063, 22.452], [5.42, 3.376, 19.67], [8.681, 9.815, 24.226], [6.934, 8.526, 23.846], [5.414, 0.561, 20.656], [3.436, 4.543, 22.262], [1.622, 10.003, 20.105], [5.185, 2.133, 24.285], [10.426, 3.866, 16.62], [5.3, 2.15, 13.334], [7.718, 6.527, 14.835], [10.438, 3.284, 23.85], [1.683, 0.699, 22.752], [6.939, 4.534, 22.266], [1.687, 2.133, 24.279], [7.077, 7.47, 19.619], [2.208, 3.258, 20.156], [10.362, 2.564, 19.246], [10.432, 8.527, 23.845], [10.156, 10.116, 19.892], [5.178, 9.817, 24.22], [8.682, 7.375, 24.273], [9.791, 10.444, 18.043], [10.242, 8.137, 19.718], [5.116, 5.817, 20.63], [3.921, 0.313, 14.929], [8.683, 5.944, 22.746], [9.035, 3.42, 18.064], [10.391, 5.215, 18.803], [10.108, 6.787, 16.892], [8.012, 10.303, 17.047], [8.988, 9.751, 15.358], [3.748, 4.46, 20.013], [5.18, 7.377, 24.272], [5.183, 4.572, 24.218], [2.145, 8.021, 19.909], [1.045, 5.465, 17.07], [1.679, 9.818, 24.217], [5.182, 5.946, 22.746], [5.944, 9.038, 20.165], [6.786, 10.17, 18.78], [8.687, 2.131, 24.287], [5.184, 0.699, 22.758], [1.685, 4.574, 24.214], [6.938, 4.997, 20.099], [6.937, 9.785, 22.268], [3.434, 7.065, 22.448], [6.938, 3.281, 23.853], [3.436, 1.813, 22.464], [8.021, 3.29, 19.961], [6.933, 7.059, 22.456], [8.532, 0.649, 20.641], [3.431, 9.789, 22.262], [10.435, 4.538, 22.263], [3.436, 3.285, 23.848], [6.936, 1.81, 22.471], [6.893, 1.594, 19.728], [7.758, 5.17, 18.144], [10.434, 1.813, 22.466], [8.685, 0.696, 22.759], [1.862, 5.971, 20.599], [4.119, 8.36, 19.697], [7.772, 1.882, 17.705], [3.432, 8.529, 23.842], [1.894, 7.402, 18.081], [10.96, 4.101, 20.331], [1.682, 5.948, 22.74], [8.688, 4.571, 24.221], [10.427, 9.788, 22.266], [8.92, 6.944, 18.788], [9.098, 7.811, 15.5], [1.684, 7.378, 24.268], [4.052, 4.62, 14.266], [8.514, 3.444, 14.231], [3.865, 7.038, 17.343], [7.45, 6.729, 11.726], [1.703, 5.788, 15.168], [6.267, 6.583, 16.309], [10.272, 10.302, 12.565], [3.195, 5.131, 18.037], [2.362, 1.234, 17.683], [10.512, 7.554, 14.06], [8.076, 8.21, 17.298], [0.777, 2.929, 11.828], [2.681, 7.903, 14.026], [4.919, 4.5, 10.634]]}, "run_times": ["melt and quench of 2 cells with the learned potential PET-MAD, 64 runs (158 atoms): 2,548 to 8,130 s each on 4 vCPUs (AMD EPYC, Intel Xeon).", "r²SCAN relaxation, 119 runs (158 atoms): 164 to 1,508 s each on 16 vCPUs (AMD EPYC, Intel Xeon).", "HSE06 single point, 3 runs (158 atoms): 474 to 675 s each on 16 vCPUs (AMD EPYC)."]}